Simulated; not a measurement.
{"formula": "CrTeSe", "space_group": "P2_1/m", "property": "magnetic moments under pressure", "method": {"name": "r²SCAN+rVV10, from cells of slightly less and more volume with the shape and atoms relaxed, at 0 K", "program": "dft", "known_error": "In our tests of r²SCAN on three strongly magnetic metals, the net moment's fall with pressure was within 12% of the measured one in two of them, but three times too small in YFe₂, and in 29 crystals whose d ln m/d ln V was 1 or more, another meta-GGA found no magnetic order in half, and typically differed by a factor of two in the rest."}, "notes": ["Its molecules, chains or layers are only weakly bound to one another, so the modulus, and any slope per GPa, is rough.", "The values leave out spin–orbit coupling.", "The remaining notes are on the crystal's structure and ground state.", "Without a U, r²SCAN+rVV10 can turn an insulating sulfide or selenide with moments into a metal, as r²SCAN did GaV₄S₈ in our tests, though most such metals had no gap in HSE06 either.", "r²SCAN+rVV10 can give a metal moments that are too large, or that the real one lacks, and can choose the wrong order.", "r²SCAN's large moments on Cr made several metals' volumes over 5% too large in our tests."], "caution": "The crystal's structure or ground state is in some doubt; see the notes after the results.", "structure": {"cell": {"a": 6.482, "b": 3.641, "c": 5.901, "beta": 89.52}, "sites": [["Cr", "2e", 0.2184, 0.25, 0.0087], ["Te", "2e", 0.5717, 0.25, 0.2497], ["Se", "2e", 0.9201, 0.25, 0.7508]], "relaxed_in": "r²SCAN+rVV10", "starting_structure": "a calculated one from the Alexandria database"}, "values": {"log_moment_slope_with_log_volume": 0.42, "hydrostatic_bulk_modulus_GPa": 38.7}, "ground_state": {"method": "r²SCAN+rVV10", "program": "dft", "energy_above_hull_meV_per_atom": 68, "magnetic_order": "ferromagnetic"}, "notes_on_the_results": {"notes": ["With 2% less and more volume (steps of 0.02 in ln V), and the shape and atoms relaxed, in the same magnetic order, the pressure changes by +0.83 and −0.72 GPa, which is a bulk modulus of 38.7 GPa. Each 1% of volume changes a by 0.27%, b by 0.16% and c by 0.57%, and the angles too.", "The integral of the spin density's size, which is 1.21 μB per atom, changes by −0.86% when squeezed and by +0.80% when stretched, so d ln m/d ln V is 0.42. The net moment changes by −0.010 and +0.009 μB per formula unit.", "The remaining notes are on the crystal's structure and ground state.", "The crystal's relaxation moved far from the starting structure."]}, "run_times": {"this_property": ["r²SCAN+rVV10 relaxation in a fixed cell, 9 runs (6 atoms, 660 k-points, spin-polarised): from 28 s (3 steps) to 67 s (4 steps) on 16 vCPUs (Intel Xeon), summing to 5.9 min."]}}